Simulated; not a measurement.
{"formula": "BeS", "space_group": "F-43m", "property": "an insulator's quasiparticle gap, with spin–orbit coupling", "method": {"name": "G₀W₀ with spin–orbit coupling, starting from the crystal as relaxed in r²SCAN", "program": "dft", "run_in": "G₀W₀ from r²SCAN", "as_run": ["G₀W₀ from r²SCAN, by the DFT code, on the structure that r²SCAN relaxed in the DFT code, with the screening's full dependence on frequency and without phonons."], "in_general": "One step of many-body perturbation theory corrects the band edges, usually r²SCAN's. With elements beyond Ni, each then moves as spin–orbit coupling moves it in r²SCAN. Excitons and phonons are left out. On 23 heavy-atom crystals it missed measured gaps by 0.2 eV on average and 0.9 at worst, mostly too wide. Beyond those, CsF's was 0.8 too narrow. Copper's filled d levels make gaps about 1 eV too narrow, probably partly because our basis is incomplete. The DFT code calculates the quasiparticle levels, and r²SCAN's with and without the coupling. Our own scripts extrapolate the first in plane waves and k-points, interpolate them onto the crystal's denser bands, and add the coupling's effect.", "caveats": ["No parameter was fitted to measurement, but r²SCAN is G₀W₀'s usual start here because it came nearest to measured gaps in tests, which may have included this crystal."]}, "notes": ["G₀W₀ from r²SCAN, by the DFT code, on the structure that r²SCAN relaxed in the DFT code, with the screening's full dependence on frequency and without phonons."], "values": {"band_gap_by_G₀W₀_in_eV": 4.88, "least_direct_gap_by_G₀W₀_in_eV": 7.61, "excess_of_the_least_direct_gap_over_the_band_gap_by_G₀W₀_in_eV": 2.73}, "structure": {"cell": {"a": 4.869}, "sites": [["Be", "4a", 0, 0, 0], ["S", "4c", 0.25, 0.25, 0.25]], "relaxed_in": "r²SCAN", "starting_structure": "a measured one from the Crystallography Open Database"}, "notes_on_the_results": {"notes": ["Band gap by G₀W₀: 4.88 eV, indirect, from Γ to X. The least direct gap is 7.61 eV, at a point near k = (0.1, 0.04, 0.01). Here k is in the reciprocal axes of the conventional cell. No atom is heavy enough for spin–orbit coupling to matter, so it wasn't calculated.", "In r²SCAN, G₀W₀'s two edge states lie 3.59 eV apart. With bare exact exchange in place of r²SCAN's exchange and correlation they would lie 10.2 eV apart, so screening takes back 5.3 eV. The quasiparticles' weights Z are 0.80 at the top and 0.83 at the bottom.", "Convergence: 216 k-points, with the screening and the empty bands cut off at 100 eV, give an unconverged 4.57 eV. Extrapolating the mesh, from 64 and 216 points, changes that by +0.03 eV. Extrapolating the basis, by runs with harder PAW files and cutoffs of up to 600 eV on a coarser mesh, changes it by +0.29 eV. The numerical error is about ±0.06 eV, mostly from the basis."], "on_the_method": {"caveats": ["The numerical error is about ±0.06 eV, mostly from the basis."], "uncertainty_of_the_calculation": {"band gap": "0.06 eV"}}}, "run_times": {"this_calculation": ["G₀W₀@r²SCAN quasiparticle energies with their ground state, 6 runs (2 atoms): from 2 s (16 k-points, 70 bands, 100 eV screening cutoff) to 52 s (16 k-points, 968 bands, 600 eV screening cutoff) on 4 vCPUs, summing to 1.7 min.", "r²SCAN single point with band energies (2 atoms, 7×7×7 k-mesh, bands at 13 k-points): 1 s on 4 vCPUs (AMD EPYC).", "Together these used 7.0 vCPU-minutes."]}}